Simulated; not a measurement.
{"formula": "Y2NiAuGa4", "space_group": "Amm2", "property": "electric field gradients and quadrupole couplings", "method": {"name": "r²SCAN", "program": "our DFT code", "known_error": "These runs use's own PAW data, which differ from the ground state's."}, "notes": ["The gradients are for atoms at rest. Vzz is the tensor's principal value of largest size. A coupling is the size of eQVzz/h, for the isotope's tabulated quadrupole moment Q (Stone, IAEA, INDC(NDS)-0833, 2021). A site's number counts its element's sites in the structure's order.", "Spin–orbit coupling is left out, which can move the gradients at and beside Au. In our tests it moved some heavy elements' by next to nothing, and Bi's in Bi₂Se₃ by over half.", "At Y1, Y2, Ni, Ga1 and Ga2, a coarser mesh of k-points may change the gradient by up to a quarter, or by 0.04 × 10²¹ V/m² where it is small."], "caution": "Some of these results are doubtful; see the notes after them.", "structure": {"cell": {"a": 6.584, "b": 4.337, "c": 10.095}, "sites": [["Y", "2a", 0, 0, 0], ["Y", "2b", 0.5, 0, 0.1684], ["Ni", "2a", 0, 0, 0.2859], ["Au", "2b", 0.5, 0, 0.8786], ["Ga", "4c", 0.1879, 0, 0.7103], ["Ga", "4c", 0.2912, 0, 0.4501]], "relaxed_in": "r²SCAN", "starting_structure": "a calculated one from the Open Quantum Materials Database"}, "values": {"sites": {"Y1": {"Vzz_1e21_V_per_m2": 4.04, "asymmetry": 0.5}, "Y2": {"Vzz_1e21_V_per_m2": -2.73, "asymmetry": 0.74}, "Ni": {"Vzz_1e21_V_per_m2": 3.26, "asymmetry": 0.93, "isotope": "61Ni", "quadrupole_coupling_size_MHz": 12.8, "highest_NQR_line_MHz": 7.25}, "Au": {"Vzz_1e21_V_per_m2": 11.5, "asymmetry": 0.15, "Vzz_axis": "along a", "isotope": "197Au", "quadrupole_coupling_size_MHz": 152, "highest_NQR_line_MHz": 76.0}, "Ga1": {"Vzz_1e21_V_per_m2": 5.47, "asymmetry": 0.23, "isotope": "69Ga", "quadrupole_coupling_size_MHz": 22.6, "highest_NQR_line_MHz": 11.4}, "Ga2": {"Vzz_1e21_V_per_m2": 2.69, "asymmetry": 0.67, "isotope": "69Ga", "quadrupole_coupling_size_MHz": 11.1, "highest_NQR_line_MHz": 5.97}}}, "ground_state": {"method": "r²SCAN", "program": "our DFT code", "energy_above_hull_meV_per_atom": 49, "magnetic_order": "none"}, "notes_on_the_results": {"notes": ["By Löwdin's projections in our DFT code, Au's d orbitals hold 9.47 electrons, and dxy + dx²−y² − (dxz + dyz)/2 − dz² is +0.01, with z along the axis of Vzz. These counts move charge from anions to cations, so they compare only between sites with like neighbours, and to about 0.03 electron. A positive imbalance makes Vzz more positive, but uneven p orbitals, which aren't counted, often outweigh it.", "The gradient at Au is less sure than the known error says. Those of linear gold(I) were 11 to 38% too small, and those of square-planar gold(III) up to 1.9 mm/s off, most of all where the measured one is near zero.", "The gradient at Ni is less sure than the known error says. In our repeats of gradients over 0.3 × 10²¹ V/m² that passed our other checks, our DFT code's and VASP's sizes differed by over a quarter at 17 of 48 sites of Ni, against 4% of the sites of most other elements.", "Where the asymmetry is near 1, Vzz's sign and axis say little."]}, "run_times": {"this_property": ["Our DFT code, r²SCAN single point with electric field gradients (8 atoms, 2,688 k-points): 4.0 min on 4 vCPUs (Intel Xeon).", "Our DFT code, r²SCAN single point with electric field gradients on a coarser k-mesh as a check (8 atoms, 1,350 k-points): 2.1 min on 4 vCPUs (Intel Xeon).", "Our DFT code, r²SCAN single point (8 atoms, 600 k-points): 45 s on 4 vCPUs (AMD EPYC).", "Together these used 28 vCPU-minutes."]}}